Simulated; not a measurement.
{"formula": "YInO3", "space_group": "P6_3cm", "property": "band gap", "method": {"name": "HSE06, without phonons or spin–orbit coupling, but for the values that name the coupling", "program": "dft", "known_error": "In our tests on 31 oxides and halides of Zn, Cd, Ga, In, Ge, Sn or Sb, HSE06's gap was nearly always narrower than the measured one, by 0.55 eV on average."}, "notes": ["HSE06's band edges were sought on its k-mesh, at points where the ground state's bands lie at or near their edges, and where its own levels pointed to a narrower gap. So a place that symmetry doesn't fix is usually taken from those bands, and is only rough.", "Coordinates of k are in the reciprocal axes of the conventional cell."], "caution": "The crystal's structure or ground state is in some doubt; see the notes after the results.", "values": {"band_gap_eV": 3.57, "gap_type": "indirect", "valence_top_at": "near k = (0.38, 0, 0)", "conduction_bottom_at": "Γ", "least_direct_gap_eV": 3.87, "least_direct_gap_at": "Γ", "band_gap_with_spin_orbit_eV": 3.57}, "measured": ["Measured: band gap 3.8 eV (powder, diffuse reflectance edge)."], "structure": {"cell": {"a": 6.288, "c": 12.27}, "sites": [["Y", "2a", 0, 0, 0], ["Y", "4b", "1/3", "2/3", 0.0357], ["In", "6c", 0.3334, 0, 0.2703], ["O", "2a", 0, 0, 0.3023], ["O", "4b", "1/3", "2/3", 0.2422], ["O", "6c", 0.3059, 0, 0.0991], ["O", "6c", 0.3623, 0, 0.4397]], "relaxed_in": "r²SCAN", "starting_structure": "a measured one from the Crystallography Open Database"}, "ground_state": {"method": "r²SCAN", "program": "dft", "energy_above_hull_meV_per_atom": 4, "band_gap_eV": 2.64, "magnetic_order": "none"}, "notes_on_the_results": {"notes": ["Spin–orbit coupling doesn't change the gap in r²SCAN on this structure, and so is taken not to change HSE06's.", "The remaining notes are on the crystal's structure and ground state.", "Learned potentials relaxed some other structures of this formula and put them higher, and DFT didn't calculate them, so one may still be lower."]}, "run_times": {"this_property": ["HSE06 single point with band energies (30 atoms, 32 k-points, bands at 1 k-point): 86 s on 16 vCPUs (AMD EPYC).", "r²SCAN+SOC single point with band energies (30 atoms, 32 k-points, with a search for the band edges): 11 min on 16 vCPUs (AMD EPYC).", "Together these used 3.4 vCPU-hours.", "Of these, the runs added for a study of the band edges with spin–orbit coupling used 3.0 vCPU-hours."]}}